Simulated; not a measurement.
{"formula": "Mg2Ta2VO8", "space_group": "C2/c", "property": "relaxed structure and formation energy", "method": {"name": "r²SCAN+U (U = 1 eV on V)", "program": "dft", "known_error": "On oxides and halides with a U in our tests, it missed measured formation enthalpies by 0.03 eV per atom and volumes by 1% on average. Its competing phases and elements may have used any of our builds. Put on one zero, their energies agreed within 0.13 meV per atom in nine of ten, but about one magnetic run in fifty ended in another state."}, "notes": ["A learned potential took the relaxation's first steps, and DFT finished it. No distortion of lower symmetry was looked for, except any that an order of spins or orbitals brings, so the crystal may be unstable against one.", "The values with spin–orbit coupling rest on a further run, with no atom moved and the spins started along c. All the others leave it out.", "The hull is built from a list of measured and predicted phases of these elements, in the same method. Most of those were relaxed by a learned potential and then loosely by DFT, which in a few left the potential's cell as it was.", "The energies of the metals with a U, and of O₂, F₂ and Cl₂, each have a shift that is fitted to measured formation enthalpies.", "A label such as O1 counts that element's sites, in the structure's order.", "The formation energy is relative to hcp Mg, bcc Ta, V's fitted energy and O₂'s fitted energy.", "Our list of phases has no other structure of this formula, so none was compared.", "The relaxed crystal is itself among the listed phases, one from the Materials Project.", "In our tests on oxides, the gap in r²SCAN with a U missed measured ones by 0.5 eV on average, and was about as often too wide as too narrow.", "r²SCAN+U can choose the wrong magnetic order, or give one to a crystal that really has none."], "caution": "Some of these results are doubtful; see the notes after them.", "values": {"formation_energy_eV_per_atom": -3.041, "energy_above_hull_meV_per_atom": 12, "band_gap_eV": 1.73, "gap_is_direct": false, "least_direct_gap_eV": 1.76, "density_g_per_cm3": 6.7, "volume_Å3_per_atom": 11.23, "magnetic_order": "antiferromagnetic", "kind_of_order_is_decided_in_this_method": true, "net_moment_μB_per_formula_unit": 0.0, "formation_energy_with_spin_orbit_eV_per_atom": -3.039, "band_gap_with_spin_orbit_eV": 1.7, "dimensions_of_bonding": 3, "is_polar": false, "nearest_neighbours_Å": {"Ta–O": 1.83, "Mg–O": 1.98, "V–O": 2.12}, "neighbours": {"Mg": "6 O at 1.98 to 2.41 Å [MgO₆ octahedron, uneven bonds, angles 75 to 111°]", "Ta": "6 O (5 at 1.83 to 2.04 and 1 at 2.35 Å) [TaO₆ octahedron, uneven bonds, angles 74 to 104°]", "V": "6 O (4 at 2.12 and 2 at 2.18 Å) [VO₆ octahedron, angles 82 to 95°]", "O1": "1 Ta at 1.83 Å and 2 V at 2.12 Å", "O2": "2 Ta at 1.95 and 2.03 Å and 1 V at 2.18 Å", "O3": "3 Mg (1 at 2.02, 1 at 2.25 and 1 at 2.41 Å) and 2 Ta at 2.04 and 2.35 Å", "O4": "1 Ta at 1.95 Å and 3 Mg (1 at 1.98, 1 at 2.00 and 1 at 2.09 Å)"}, "shortest_distances_of_other_pairs_Å": {"Mg–Ta": 2.96, "Mg–Mg": 2.96, "V–V": 3.08, "Ta–Ta": 3.24, "Ta–V": 3.59}, "lowest_mixture_of_other_formulas": [{"formula": "Mg4Ta2O9", "space_group": "P-3c1", "share_of_atoms": 0.577, "formation_energy_eV_per_atom": -3.187, "structure_is_from": "the Materials Project"}, {"formula": "Ta2VO6", "space_group": "P4_2/mnm", "share_of_atoms": 0.288, "formation_energy_eV_per_atom": -3.032, "structure_is_from": "the Materials Project"}, {"formula": "TaV3O6", "space_group": "R3", "share_of_atoms": 0.128, "formation_energy_eV_per_atom": -2.653, "structure_is_from": "our own calculations"}, {"formula": "V", "share_of_atoms": 0.006}], "energy_above_that_mixture_meV_per_atom": 12}, "structure": {"cell": {"a": 19.019, "b": 5.955, "c": 5.157, "beta": 89.65}, "sites": [["Mg", "8f", 0.2279, 0.1419, 0.2462], ["Ta", "8f", 0.1167, 0.3355, 0.7472], ["V", "4e", 0, 0.1418, 0.25], ["O", "8f", 0.0602, 0.1257, 0.5942], ["O", "8f", 0.0717, 0.3897, 0.083], ["O", "8f", 0.1869, 0.397, 0.4563], ["O", "8f", 0.1914, 0.146, 0.8834]], "relaxed_in": "r²SCAN+U (U = 1 eV on V)", "before_relaxation": {"source": "a calculated one from the Materials Project", "space_group": "C2/c", "cell": {"a": 19.306, "b": 6.024, "c": 5.229, "beta": 90.02}, "sites": [["Mg", "8f", 0.227, 0.1432, 0.2447], ["Ta", "8f", 0.1174, 0.3372, 0.745], ["V", "4e", 0, 0.1439, 0.25], ["O", "8f", 0.0606, 0.127, 0.5969], ["O", "8f", 0.0728, 0.3899, 0.0789], ["O", "8f", 0.1866, 0.3964, 0.4553], ["O", "8f", 0.1919, 0.1465, 0.8806]]}}, "notes_on_the_results": {"notes": ["Through its 6 O, Mg shares a face with 1 Ta, edges with 6 Mg, and corners with 6 Ta. Through its 6 O, Ta shares a face with 1 Mg, edges with 2 Ta, and corners with 6 Mg and 4 V. Through its 6 O, V shares edges with 2 V, and corners with 8 Ta.", "The lowest calculated mixture of competing phases rests on the fitted energy of V, with which that metal's compounds are usually off by 0.1 eV for each of its atoms, and seldom by over 0.3. Alloys and other metal-rich compounds of V are left out in r²SCAN+U, and one of them might lower the mixture.", "Occupations of the d shells' natural orbitals, out of 1 for each spin, with U = 1 eV on V: V, majority 0.97 × 2, 0.96, 0.14 × 2 and minority 0.12 × 2, 0.04 × 2, 0.03.", "The band gap is indirect, from the zone-boundary point k = (0.5, 0.5, 0.5) to a point near k = (0, 0.3, 0.5). At their nearest, the two edges' k-points lie 0.27 Å⁻¹ apart. The least direct gap lies at the zone-boundary point k = (0.5, 0.5, 0.5). Here k is in the reciprocal axes of the conventional cell."]}, "run_times": {"relaxation_and_ground_state": ["The learned potential PET-OMat, first guess at the structure, which DFT may not use (26 atoms): 11 s on 4 vCPUs (Intel Xeon).", "r²SCAN+U single point, 15 runs (spin-polarised): from 7 s (26 atoms, 36 k-points, light settings) to 72 s (52 atoms, 80 k-points) on 16 vCPUs, summing to 5.2 min.", "r²SCAN+U single point (26 atoms, 36 k-points, light settings): 8 s on 4 vCPUs (AMD EPYC).", "r²SCAN+U relaxation, 3 runs (spin-polarised): from 20 s (26 atoms, 36 k-points, 7 steps) to 48 s (52 atoms, 16 k-points, 6 steps) on 16 vCPUs (AMD EPYC), summing to 1.7 min.", "r²SCAN+U single point with band energies, 3 runs (26 atoms, spin-polarised): from 17 s (25 k-points, bands at 11 k-points) to 59 s (160 k-points, bands at 61 k-points) on 16 vCPUs (AMD EPYC), summing to 2.2 min.", "r²SCAN+U+SOC single point with band energies (26 atoms, 25 k-points, bands at 11 k-points): 36 s on 16 vCPUs (AMD EPYC).", "Together these used 2.6 vCPU-hours."]}}